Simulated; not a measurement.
{"material": "amorphous Hf₆₀Ti₂₆Zr₁₄ oxide", "family": "amorphous high-κ oxides", "design": {"base": "Hf", "second": "Ti", "second_percent": 26, "third": "Zr", "third_percent": 14, "fourth": null, "fourth_percent": 0, "nitrogen": 0}, "nominal_atomic_percent": {"Hf": 20.0, "O": 66.67, "Ti": 8.67, "Zr": 4.67}, "method": "One cell of this glass, which learned potentials quenched from the melt and DFT then relaxed. One cell's values scatter about the glass's. Springs kept the hot anions from pairing. So fast a quench leaves more disorder than a real glass has, and the composition may really crystallise or unmix. VASP then calculated the cells in r²SCAN+rVV10 at one k-point, without spin. A cell counts as relaxed if no force is over 0.15 eV/Å. A learned potential proposes how the ions follow a strain or a field, and directions in which it slides are pinned. That can leave one cell's modulus a fifth too high. The moduli are Voigt's averages, an upper bound. Neighbours are counted within 1.32 times the cation's usual distance to its three nearest anions, and their means are over the cations. The mean bond length averages each kind of bond's median. The formation energy is from the elements' crystals and molecules, whose runs had their own cutoff and k-meshes, with no correction. The electrons' responses are plain r²SCAN's. The spectrum is of independent electrons on a finer mesh, with the empty bands raised by HSE06's shift. Tauc's line is fitted where α is 30,000 to 200,000 per cm, and no gap is given where it ends well below the cells' lowest transitions. The index is at 633 nm, from ε∞ in a finite field, with that spectrum's dispersion.", "check_against_measurements": {"summary": "Against measurements on dense films and bulk glasses of oxides and oxynitrides, this method's mean error, and its root-mean-square error in a change, were: density 1% low and 5% (45 cases); Young's modulus 18% low and 21% (29 cases); index 1% high and 3% (34 cases); dielectric constant κ 3% low and 37% (76 cases); Tauc gap 13% low and 23% (31 cases, and 1 with no value). Over amorphous materials of all sorts, they were 1% high and 2% for 50 bond lengths, and 1% high and 13% for 53 coordination numbers. No formation energy or thermal conductivity was compared.", "properties": {"density": {"bar": "met", "least_change_taken_as_resolved": "12%"}, "Young's modulus": {"bar": "missed, with an error in a change of 21% (23% among films), against a bar of 11% and 64% for predicting no change", "least_change_taken_as_resolved": "26%"}, "refractive index": {"bar": "missed, with an error in a change of 4.1% among films, against a bar of 3.5% and 19% for predicting no change", "least_change_taken_as_resolved": "7%"}, "dielectric constant κ": {"bar": "missed, with an error in a change of 37% (45% among films), against a bar of 15% and 90% for predicting no change", "least_change_taken_as_resolved": "57%"}, "Tauc gap": {"bar": "missed, with an error in a change of 23%, against a bar of 9% and 39% for predicting no change", "least_change_taken_as_resolved": "26%"}, "mean bond length": {"bar": "missed, with an error in a change of 2.7% among films, against a bar of 2% and 22% for predicting no change", "least_change_taken_as_resolved": "4%"}, "mean coordination number": {"bar": "missed, with an error in a change of 13% (15% among films), against a bar of 10% and 69% for predicting no change", "least_change_taken_as_resolved": "17%"}}}, "atoms_in_the_cell": {"Hf": 20, "O": 66, "Ti": 9, "Zr": 4}, "density_g_per_cm3": 7.41, "mean_coordination": 6.03, "mean_bond_length_angstrom": 2.049, "formation_energy_ev_per_atom": -3.606, "failures": ["It gave no elastic constants. They came out unstable, which this method's noise can cause."], "structure_from_the_learned_potential": {"cubic_cell_side_angstrom": 10.695, "positions_angstrom": {"Hf": [[5.87, 3.586, 1.358], [0.081, 6.577, 10.185], [3.723, 0.91, 1.54], [5.326, 6.013, 10.175], [7.218, 9.487, 2.574], [3.924, 8.794, 9.489], [4.318, 6.189, 6.849], [7.785, 6.4, 7.838], [1.646, 3.914, 6.832], [2.6, 7.455, 1.606], [9.228, 4.953, 5.199], [6.894, 8.99, 6.186], [2.357, 1.234, 8.701], [5.9, 0.654, 9.785], [7.937, 2.716, 7.235], [2.462, 3.778, 0.089], [2.095, 1.392, 4.782], [9.676, 1.282, 9.558], [5.376, 0.902, 4.49], [0.307, 5.29, 2.538]], "O": [[9.285, 6.679, 6.41], [6.191, 3.11, 3.435], [5.857, 5.126, 8.288], [8.609, 9.639, 5.363], [10.149, 2.655, 0.267], [6.408, 8.48, 4.239], [1.793, 9.229, 2.13], [3.782, 3.1, 1.822], [3.925, 7.979, 6.011], [5.913, 2.927, 6.444], [4.302, 1.675, 8.741], [4.046, 7.729, 3.154], [1.561, 8.337, 4.749], [9.902, 8.527, 10.229], [2.208, 1.677, 0.112], [4.064, 6.904, 8.701], [9.162, 5.706, 9.252], [9.122, 1.098, 7.337], [8.148, 2.945, 5.124], [4.426, 4.128, 10.239], [3.447, 10.584, 4.992], [7.267, 0.633, 3.508], [9.186, 9.221, 2.286], [10.391, 4.023, 6.529], [10.631, 0.178, 0.568], [9.831, 5.212, 0.841], [6.815, 7.451, 1.973], [2.135, 5.9, 6.451], [0.217, 9.136, 6.951], [0.41, 7.204, 1.538], [5.097, 5.342, 2.163], [6.633, 2.324, 8.774], [7.717, 4.707, 6.665], [7.861, 2.971, 1.321], [1.867, 5.688, 0.035], [1.851, 3.55, 4.746], [8.005, 0.276, 9.645], [8.092, 8.55, 7.873], [6.23, 7.08, 6.652], [4.268, 7.529, 0.421], [9.567, 4.108, 3.338], [1.843, 8.439, 10.322], [2.104, 1.861, 6.812], [6.928, 4.794, 0.076], [0.285, 0.626, 5.107], [6.711, 9.806, 0.67], [10.085, 1.419, 2.824], [7.25, 5.584, 4.218], [3.982, 2.327, 4.423], [6.009, 0.032, 6.141], [3.71, 4.168, 7.277], [4.019, 10.46, 10.626], [5.72, 9.531, 8.855], [1.718, 3.295, 8.906], [0.01, 6.126, 4.389], [2.627, 9.791, 8.254], [0.505, 0.282, 8.77], [6.888, 7.145, 9.657], [0.735, 7.207, 8.331], [4.734, 5.139, 4.908], [2.044, 1.166, 2.721], [8.985, 3.159, 8.942], [5.506, 1.688, 0.762], [1.254, 3.595, 1.81], [2.323, 5.764, 2.803], [4.881, 10.59, 2.822]], "Ti": [[6.366, 4.155, 4.98], [5.869, 6.799, 3.239], [8.732, 4.116, 10.584], [0.576, 1.735, 1.562], [0.052, 9.186, 1.385], [9.903, 10.498, 6.218], [0.954, 9.058, 8.75], [5.089, 3.362, 8.148], [3.258, 8.755, 4.576]], "Zr": [[7.815, 8.895, 9.866], [3.416, 4.184, 3.545], [0.586, 7.216, 6.119], [8.41, 2.34, 3.169]]}}, "structure_relaxed_by_dft": {"cubic_cell_side_angstrom": 10.67, "positions_angstrom": {"Hf": [[5.876, 3.553, 1.351], [0.107, 6.57, 10.161], [3.724, 0.89, 1.536], [5.312, 6.001, 10.209], [7.075, 9.502, 2.571], [3.916, 8.757, 9.445], [4.313, 6.153, 6.851], [7.778, 6.369, 7.84], [1.639, 3.901, 6.814], [2.59, 7.474, 1.621], [9.201, 4.953, 5.179], [6.85, 8.971, 6.231], [2.341, 1.225, 8.67], [5.878, 0.623, 9.741], [7.915, 2.705, 7.194], [2.46, 3.765, 0.088], [2.084, 1.39, 4.762], [9.64, 1.283, 9.524], [5.38, 0.942, 4.522], [0.313, 5.289, 2.53]], "O": [[9.263, 6.664, 6.404], [6.194, 3.1, 3.424], [5.858, 5.098, 8.295], [8.572, 9.578, 5.382], [10.162, 2.675, 0.241], [6.343, 8.469, 4.265], [1.778, 9.262, 2.076], [3.781, 3.092, 1.799], [3.939, 7.985, 6.072], [5.905, 2.914, 6.399], [4.277, 1.66, 8.731], [4.033, 7.723, 3.161], [1.602, 8.326, 4.734], [9.887, 8.504, 10.209], [2.219, 1.667, 0.105], [4.063, 6.851, 8.71], [9.168, 5.68, 9.228], [9.091, 1.082, 7.334], [8.146, 2.945, 5.11], [4.423, 4.093, 10.191], [3.477, 10.585, 4.964], [7.264, 0.638, 3.547], [9.065, 9.248, 2.2], [10.356, 4.002, 6.52], [10.611, 0.186, 0.53], [9.809, 5.23, 0.849], [6.795, 7.453, 1.987], [2.142, 5.878, 6.438], [0.228, 9.112, 6.923], [0.412, 7.215, 1.542], [5.097, 5.336, 2.115], [6.598, 2.288, 8.714], [7.683, 4.699, 6.635], [7.861, 2.927, 1.306], [1.875, 5.677, 0.053], [1.829, 3.537, 4.722], [7.982, 0.266, 9.649], [8.078, 8.517, 7.892], [6.216, 7.042, 6.653], [4.253, 7.534, 0.435], [9.562, 4.091, 3.328], [1.834, 8.386, 10.266], [2.087, 1.85, 6.783], [6.926, 4.764, 0.073], [0.273, 0.609, 5.079], [6.62, 9.772, 0.64], [10.065, 1.39, 2.782], [7.245, 5.586, 4.204], [3.97, 2.344, 4.403], [6.026, 0.074, 6.163], [3.719, 4.132, 7.238], [4.006, 10.409, 10.598], [5.703, 9.485, 8.778], [1.706, 3.29, 8.879], [0.008, 6.133, 4.37], [2.621, 9.782, 8.235], [0.493, 0.281, 8.724], [6.868, 7.114, 9.664], [0.73, 7.187, 8.298], [4.729, 5.153, 4.878], [2.051, 1.181, 2.709], [8.912, 3.14, 8.924], [5.491, 1.673, 0.735], [1.269, 3.59, 1.815], [2.319, 5.77, 2.799], [4.941, 10.576, 2.81]], "Ti": [[6.344, 4.145, 4.981], [5.874, 6.775, 3.268], [8.727, 4.114, 10.561], [0.589, 1.729, 1.537], [0.003, 9.181, 1.379], [9.868, 10.466, 6.204], [0.948, 9.047, 8.722], [5.072, 3.36, 8.188], [3.303, 8.737, 4.606]], "Zr": [[7.805, 8.858, 9.892], [3.393, 4.178, 3.519], [0.589, 7.201, 6.098], [8.409, 2.325, 3.168]]}}, "run_times": ["melt and quench on the learned potential PET-MAD-S 1.6 (with VASP's single points, to correct its pressure), 6 runs (99 to 102 atoms): 4,279 to 9,512 s each on 4 vCPUs (AMD EPYC).", "r²SCAN+rVV10 relaxation in VASP, 6 runs (99 to 102 atoms): 544 to 2,029 s each on 16 vCPUs (AMD EPYC, Intel Xeon).", "r²SCAN response to a field in VASP, 4 runs (99 to 102 atoms): 1,125 to 2,211 s each on 16 vCPUs (AMD EPYC, Intel Xeon).", "r²SCAN+rVV10 force constants in VASP, 4 runs (99 to 102 atoms): 729 to 1,182 s each on 16 vCPUs (AMD EPYC, Intel Xeon).", "r²SCAN+rVV10 elastic constants in VASP, 4 runs (99 to 102 atoms): 845 to 2,645 s each on 16 vCPUs (AMD EPYC).", "HSE06 levels in VASP, 4 runs (99 to 102 atoms): 178 to 307 s each on 16 vCPUs (AMD EPYC, Intel Xeon).", "r²SCAN optical spectrum in VASP, 4 runs (99 to 102 atoms): 771 to 1,187 s each on 16 vCPUs (AMD EPYC).", "r²SCAN+rVV10 elastic constants in VASP, with no result, 2 runs: 1,411 to 2,178 s each on 16 vCPUs (Intel Xeon)."]}